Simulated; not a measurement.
{"title": "The binding of Ta–S pairs in Cu", "host": {"structure": "face-centred cubic", "space_group": "Fm-3m (225)", "sites_in_the_supercell": 108, "its_shortest_side_Å": 10.7}, "method": "Plane-wave PAW DFT in VASP 6.6.1, at 0 K and with no zero-point energy, in one periodic supercell of the ideal crystal. The learned potential PET-MAD proposed starts, and r²SCAN relaxed them. PBEsol and RPBE are single points on those structures, scaled to each one's own volume, and might themselves prefer others. All three share r²SCAN's corrections for a denser k-mesh and for elastic images. Relaxations were at a fixed lattice, at 420 eV on a 2×2×2 shifted mesh. The pairs' began shaken, and any symmetry that they nearly ended with was then made exact. The guests' values are from final single points at 500 eV, on a 4×4×4 shifted mesh, with Gaussian smearing of 0.2 eV extrapolated to none. The denser mesh is 6×6×6 shifted, with r²SCAN's density held, so VASP warns of its stress and forces, which aren't used. The potential relaxed 16 placings of the pair, and r²SCAN 4 of those: the nearest few, and the potential's lowest. So a lower form, or a bound one further apart, can have been missed. Sites are compared without the correction for images, with a replaced atom going to the bulk. Alone, Ta was relaxed with spin. No lone moment over 0.15 μB lasted, and the pairs ran without spin. A run with spin began with a few cycles of PBEsol+U, which aren't meant to converge, so that its moments started full. No value has a U.", "definitions": "A binding energy is the total energy of the two lone guests' cells, less that of the pair's cell and the perfect one, so it's positive where they attract. It's corrected for each cell's elastic energy with its periodic images, by point dipoles in an anisotropic continuum, from r²SCAN's stresses and stiffness in all three methods. Each guest is on the site that r²SCAN found lowest for it alone, of those listed as tried, and may shift in a pair. Only the lowest place of each sort is given, and another, such as a second kind of void, can lie within 0.03 eV. The host lacks only the atoms that the guests replace. No further vacancy, antisite or third guest takes part, and nothing precipitates, though any of those may lie far lower. Spins are collinear, with no spin–orbit coupling. A relaxation volume is that by which the free crystal would swell, and a moment is that in the atom's own sphere. A guest's neighbours are the host's atoms up to 0.35 Å beyond its nearest. A lone guest's offset of under 0.1 Å from its site may only be left from a shaken start.", "lab_check": "Pairs of two substitutional guests narrowly missed one of our marks against measurements. For five first-neighbour pairs of In in Cu and Ag, measured by perturbed angular correlation (tabulated by Baumvol et al., Phys. Rev. B 22, 5115), r²SCAN's mean error is 0.032 eV, or 29% of their mean binding, where the mark was 30%. But its mean error in their differences is 78% of the mean difference, where the mark was 70%. The sign is right in those five, and in five of six others of In in Ag (measured by Sternik and Królas). The sixth, In–Mn, attracts in the lab, while r²SCAN finds next to no binding. No other host, and no non-metal guest, was checked.", "known_errors": "The cell's size is probably the largest error. Going from 108 to 256 atoms moved r²SCAN's binding energy of the closest pair by 0.004 eV (2%) for Al–Al in Cu and 0.005 (10%) for Cu–Cu in Al, but by 0.08 (48%) for Ti–O in Al, whose greatest fell by 0.06 (60%). So one of under about 0.1 eV may be the cell's, even where the methods agree. Relaxing at the coarser settings can leave 0.02 eV, which is 20% of a weak binding of 0.1 eV. In five cases, denser meshes moved r²SCAN's by up to 0.024 eV (at most 14% of a case's largest), and the other two methods', with the shared correction, by up to 0.04 (at most 42%). In two, a higher cutoff with harder datasets moved them by up to 0.008 eV (5%). Those tests moved a lone guest's relaxation volume by up to 1.3 Å³ (20%). A harder search with the same potential, from another seed, found no lower pair in 6 of 6 cases. All these tests were in Al or Cu, but for one of the self-consistent mesh in Mo. Halving the smearing moves a binding energy by 0.005 eV on average (5% of a weak one), and by up to 0.025. No second code has repeated these values.", "host's_volume_per_atom_Å³": {"r²SCAN": 11.39, "PBEsol": 11.31, "RPBE": 12.41}, "lone_guests_in_r²SCAN": {"Ta": {"site": "in place of Cu", "neighbours_Å": "12 Cu at 2.59", "off_its_site_Å": 0.0, "Bader_charge": 1.16, "moment_μB": 0.0, "relaxation_volume_Å³": 7.9, "principal_elastic_dipoles_eV": [8.1, 8.1, 8.1]}, "S": {"site": "in place of Cu", "other_sites_tried_eV_above_it": {"between the sites": 2.01}, "neighbours_Å": "2 Cu at 2.53, 1 Cu at 2.54, 2 Cu at 2.55, 2 Cu at 2.56, 2 Cu at 2.58, 1 Cu at 2.59, 2 Cu at 2.60", "off_its_site_Å": 0.05, "Bader_charge": -0.75, "relaxation_volume_Å³": 4.1, "principal_elastic_dipoles_eV": [4.2, 4.2, 4.2]}}, "pairs": [{"distance_Å": 2.46, "binding_energy_eV": {"r²SCAN": 0.286, "PBEsol": 0.285, "RPBE": 0.289}, "of_which_the_corrections_eV": {"for_images": 0.016, "to_the_densest_mesh": -0.014}, "r²SCAN": {"their_sites'_distance_Å": 2.53, "shared_neighbours": 4, "change_in_relaxation_volume_Å³": -0.2, "host's_largest_move_Å": 0.18, "Ta": {"neighbours_Å": "2 Cu at 2.59, 4 Cu at 2.61, 4 Cu at 2.64, 1 Cu at 2.68", "off_its_site_Å": 0.15, "Bader_charge": 1.23}, "S": {"neighbours_Å": "2 Cu at 2.49, 1 Cu at 2.50, 1 Cu at 2.52, 1 Cu at 2.53, 1 Cu at 2.54, 1 Cu at 2.56, 1 Cu at 2.70, 1 Cu at 2.73, 1 Cu at 2.74, 1 Cu at 2.77", "off_its_site_Å": 0.1, "Bader_charge": -0.83}}}, {"distance_Å": 3.94, "binding_energy_eV": {"r²SCAN": -0.198, "PBEsol": -0.174, "RPBE": -0.102}, "of_which_the_corrections_eV": {"for_images": 0.016, "to_the_densest_mesh": -0.025}, "r²SCAN": {"their_sites'_distance_Å": 3.57, "shared_neighbours": 0, "change_in_relaxation_volume_Å³": 1.2, "host's_largest_move_Å": 0.08, "Ta": {"neighbours_Å": "4 Cu at 2.57, 4 Cu at 2.59, 4 Cu at 2.60", "off_its_site_Å": 0.05, "Bader_charge": 1.15}, "S": {"neighbours_Å": "4 Cu at 2.38, 4 Cu at 2.59", "off_its_site_Å": 0.32, "Bader_charge": -0.72}}}, {"distance_Å": 4.56, "binding_energy_eV": {"r²SCAN": 0.058, "PBEsol": 0.06, "RPBE": 0.08}, "of_which_the_corrections_eV": {"for_images": 0.015, "to_the_densest_mesh": -0.008}, "r²SCAN": {"their_sites'_distance_Å": 4.37, "shared_neighbours": 2, "change_in_relaxation_volume_Å³": 0.1, "host's_largest_move_Å": 0.07, "Ta": {"neighbours_Å": "3 Cu at 2.58, 6 Cu at 2.59, 3 Cu at 2.60", "off_its_site_Å": 0.02, "Bader_charge": 1.16}, "S": {"neighbours_Å": "2 Cu at 2.44, 3 Cu at 2.50, 2 Cu at 2.57, 3 Cu at 2.64, 2 Cu at 2.67", "off_its_site_Å": 0.17, "Bader_charge": -0.75}}}, {"distance_Å": 5.06, "binding_energy_eV": {"r²SCAN": 0.136, "PBEsol": 0.131, "RPBE": 0.156}, "of_which_the_corrections_eV": {"for_images": 0.016, "to_the_densest_mesh": -0.002}, "r²SCAN": {"their_sites'_distance_Å": 5.05, "shared_neighbours": 1, "change_in_relaxation_volume_Å³": 0.0, "host's_largest_move_Å": 0.07, "Ta": {"neighbours_Å": "3 Cu at 2.58, 9 Cu at 2.59", "off_its_site_Å": 0.01, "Bader_charge": 1.17}, "S": {"neighbours_Å": "1 Cu at 2.48, 2 Cu at 2.52, 2 Cu at 2.55, 2 Cu at 2.56, 2 Cu at 2.58, 1 Cu at 2.59, 2 Cu at 2.61", "off_its_site_Å": 0.04, "Bader_charge": -0.76}}}], "greatest_binding_energy_of_these_eV": {"r²SCAN": 0.286, "PBEsol": 0.285, "RPBE": 0.289}, "the_methods'_agreement": {"the_closest_form": "attracts in r²SCAN, PBEsol and RPBE", "each_method's_lowest_form": "attracts in r²SCAN, PBEsol and RPBE", "methods_that_prefer_another_form_than_r²SCAN's_by_over_0.02_eV": "none"}, "pairing_constant": {"about": "The number of pairs over the product of the lone guests' numbers, all three counted per host atom, in a dilute solution at equilibrium. It's summed over the listed forms that bind, each by its number of orientations, and has no vibrational or magnetic entropy, so it's good only to an order of magnitude at best. It's less sure where a lone guest rattles on its site, as F does in Cu, whose 24 orientations could as well count as one. The guests may not move fast enough to reach it.", "log10_at_100_°C": {"r²SCAN": 4.9, "PBEsol": 4.9, "RPBE": 5.0}, "log10_at_400_°C": {"r²SCAN": 3.3, "PBEsol": 3.3, "RPBE": 3.3}}, "atoms_near_r²SCAN's_lowest_pair_Å": "Ta 0.00 0.00 0.00; S 1.72 -1.76 0.03; Cu 3.51 -3.50 0.00; Cu 1.68 -3.49 1.82; Cu -0.13 -3.45 0.00; Cu 3.49 -1.68 1.82; Cu 1.68 -3.49 -1.82; Cu 3.44 0.12 0.00; Cu 3.49 -1.68 -1.82; Cu 1.72 1.94 0.00; Cu -1.94 -1.72 0.00; Cu 1.73 0.18 1.95; Cu 1.73 0.17 -1.95; Cu -0.17 -1.73 -1.94; Cu -0.17 -1.73 1.95; Cu -0.10 1.91 -1.82; Cu -1.91 0.10 1.82; Cu -0.10 1.91 1.82; Cu -1.91 0.10 -1.82; Cu -1.89 1.89 0.00", "doubts": ["Some of these results are doubtful; see the notes after them."], "notes_on_the_results": {"doubts": ["r²SCAN's binding energy is still +0.14 eV in the farthest form, so further shells, and the guests' periodic images, may matter too."]}, "run_times": ["a reference's energy against its size, by r²SCAN in VASP (1 atoms): 138 s on 32 vCPUs (AMD EPYC).", "a reference's energy against its size, by PBEsol in VASP (1 atoms): 50 s on 32 vCPUs (AMD EPYC).", "a reference's energy against its size, by RPBE in VASP (1 atoms): 55 s on 32 vCPUs (AMD EPYC).", "a relaxation by r²SCAN at the quick settings, in VASP, 11 runs (108 to 109 atoms): 539 to 5,120 s each on 32 vCPUs (AMD EPYC, Intel Xeon).", "the strained host, for its stiffness, by r²SCAN in VASP, 6 runs (1 atoms): 391 to 592 s each on 32 vCPUs (AMD EPYC).", "tests of the perfect cell for a distortion and a moment, by r²SCAN in VASP (108 atoms): 4,659 s on 32 vCPUs (AMD EPYC).", "a single point by r²SCAN at the final settings, and on a denser mesh with its density held, in VASP, 10 runs (108 to 109 atoms): 1,331 to 21,649 s each on 32 vCPUs (AMD EPYC, Intel Xeon).", "a search with the learned potential PET-MAD, 5 runs: 27 to 152 s each on 8 vCPUs (AMD EPYC, Intel Xeon).", "a single point by PBEsol at the final settings, in VASP, 7 runs (108 atoms): 366 to 3,247 s each on 32 vCPUs (AMD EPYC, Intel Xeon).", "a single point by RPBE at the final settings, in VASP, 7 runs (108 atoms): 449 to 3,473 s each on 32 vCPUs (AMD EPYC, Intel Xeon)."]}